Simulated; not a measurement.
{"formula": "Ag2Al2Te3S", "space_group": "C2", "property": "relaxed structure and formation energy", "method": {"name": "r²SCAN+rVV10", "program": "dft", "known_error": "On compounds with a large volume per atom in our tests, it missed measured formation enthalpies by 0.06 eV per atom and volumes by 1.7% on average. Its competing phases and elements may have used any of our builds. Put on one zero, their energies agreed within 0.13 meV per atom in nine of ten, but about one magnetic run in fifty ended in another state."}, "notes": ["A learned potential took the relaxation's first steps, and DFT finished it. No distortion of lower symmetry was looked for, except any that an order of spins or orbitals brings, so the crystal may be unstable against one.", "The values with spin–orbit coupling rest on a further run, with no atom moved. All the others leave it out.", "The hull is built from a list of measured and predicted phases of these elements, in the same method. Most of those were relaxed by a learned potential and then loosely by DFT, which in a few left the potential's cell as it was.", "In our tests the cohesive energies of 22 transition metals missed by 0.4 eV per atom on average, and a compound carries its elements' errors in proportion.", "A label such as Te1 counts that element's sites, in the structure's order.", "The formation energy is relative to fcc Ag, fcc Al, trigonal Te and orthorhombic S₈.", "Our list of phases has no other structure of this formula, so none was compared.", "r²SCAN+rVV10 puts Cu's and Ag's filled d levels too high, so such a compound's gap is typically 0.6 to 1.1 eV too narrow, and can close."], "structure": {"cell": {"a": 12.931, "b": 6.252, "c": 6.12, "beta": 116.75}, "sites": [["Ag", "4c", 0.1121, 0, 0.8313], ["Al", "4c", 0.1183, 0.4647, 0.3849], ["Te", "2a", 0, 0.7032, 0], ["Te", "4c", 0.2476, 0.2207, 0.2635], ["S", "2b", 0, 0.2751, 0.5]], "relaxed_in": "r²SCAN+rVV10", "before_relaxation": {"source": "a calculated one, made by putting other elements into a structure from the Materials Project or the Crystallography Open Database and relaxing it with the learned potential PET-OMat", "space_group": "C2", "cell": {"a": 13.063, "b": 6.322, "c": 6.225, "beta": 116.66}, "sites": [["Ag", "4c", 0.1156, 0, 0.8442], ["Al", "4c", 0.1169, 0.4603, 0.3853], ["Te", "2a", 0, 0.6972, 0], ["Te", "4c", 0.2499, 0.2213, 0.2686], ["S", "2b", 0, 0.2667, 0.5]]}}, "values": {"formation_energy_eV_per_atom": -0.501, "energy_above_hull_meV_per_atom": 37, "cohesive_energy_eV_per_atom": 3.55, "band_gap_eV": 1.7, "gap_is_direct": true, "least_direct_gap_eV": 1.7, "density_g_per_cm3": 5.14, "volume_Å3_per_atom": 27.62, "magnetic_order": "none", "formation_energy_with_spin_orbit_eV_per_atom": -0.493, "band_gap_with_spin_orbit_eV": 1.61, "least_direct_gap_with_spin_orbit_eV": 1.61, "dimensions_of_bonding": 3, "is_polar": true, "nearest_neighbours_Å": {"Al–S": 2.28, "Ag–S": 2.55, "Al–Te": 2.61}, "neighbours": {"Ag": "1 S at 2.55 Å and 3 Te (1 at 2.76, 1 at 2.79 and 1 at 2.82 Å) [AgSTe₃ tetrahedron, angles 99 to 122°]", "Al": "1 S at 2.28 Å and 3 Te (1 at 2.61 and 2 at 2.62 Å) [AlSTe₃ tetrahedron, angles 105 to 113°]", "Te1": "2 Al at 2.62 Å and 2 Ag at 2.82 Å", "Te2": "2 Al at 2.61 and 2.62 Å and 2 Ag at 2.76 and 2.79 Å", "S": "2 Al at 2.28 Å (117° apart) and 2 Ag at 2.55 Å"}, "shortest_distances_of_other_pairs_Å": {"Ag–Ag": 3.78, "Al–Al": 3.9, "Ag–Al": 3.94}, "lowest_mixture_of_other_formulas": [{"formula": "AgAlTe2", "space_group": "I-42d", "share_of_atoms": 0.667, "formation_energy_eV_per_atom": -0.398, "structure_is_from": "the Materials Project"}, {"formula": "Al2S3", "space_group": "I4_1/amd", "share_of_atoms": 0.208, "formation_energy_eV_per_atom": -1.26, "structure_is_from": "the Materials Project"}, {"formula": "Ag2Te", "space_group": "P2_1/c", "share_of_atoms": 0.125, "formation_energy_eV_per_atom": -0.081, "structure_is_from": "the Materials Project"}], "energy_above_that_mixture_meV_per_atom": 37}, "notes_on_the_results": {"notes": ["Through its 3 Te and 1 S, Ag shares corners with 4 Ag (Ag–S/Te–Ag 95 to 108°) and 8 Al. Through its 3 Te and 1 S, Al shares corners with 8 Ag and 4 Al (Al–S/Te–Al 111 to 117°).", "No moments survive from a start with parallel spins.", "The band gap is direct, at Γ."]}, "run_times": {"relaxation_and_ground_state": ["r²SCAN+rVV10 single point, 3 runs (8 atoms): from 9 s (30 k-points) to 21 s (180 k-points) on 4 vCPUs (AMD EPYC), summing to 44 s.", "r²SCAN+rVV10 relaxation (8 atoms, 48 k-points, 6 steps): 21 s on 4 vCPUs (AMD EPYC).", "r²SCAN+rVV10 single point with band energies (8 atoms, 48 k-points, bands at 106 k-points): 10 s on 16 vCPUs (AMD EPYC).", "r²SCAN+rVV10 single point with band energies (8 atoms, 48 k-points, bands at 5 k-points): 12 s on 4 vCPUs (AMD EPYC).", "r²SCAN+rVV10+SOC single point with band energies (8 atoms, 30 k-points, bands at 10 k-points): 9 s on 16 vCPUs (AMD EPYC).", "Together these used 10 vCPU-minutes."]}}